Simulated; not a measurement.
{"formula": "Pt4CuGa", "space_group": "C2/m", "property": "plasma frequency and Fermi velocity", "method": {"name": "r²SCAN", "program": "The DFT code and BoltzTraP2 26.3.1", "known_error": "In our tests on 28 metals, its plasma frequencies missed the measured ones by 13% in the median and were mostly too high, most of all in the magnets Fe and FeSn, at 1.7 and 2.6 times the measured."}, "notes": ["BoltzTraP2 interpolated the bands from 614 irreducible k-points. The sums over the Fermi surface are at 300 K, without spin–orbit coupling. The plasma frequency is Drude's, unscreened. All electrons are taken to have one mean free path λ, which isn't calculated. Correlations that make electrons heavier are left out."], "values": {"plasma_frequency_eV": 6.32, "rms_fermi_velocity_1e5_m_per_s": 7.13, "resistivity_times_mean_free_path_1e-16_ohm_m2": 9.09, "lowest_plasma_frequency_eV": 5.54, "highest_plasma_frequency_eV": 7.37, "resistivity_times_mean_free_path_along_best_axis_1e-16_ohm_m2": 6.52, "resistivity_times_mean_free_path_along_worst_axis_1e-16_ohm_m2": 12.1}, "structure": {"cell": {"a": 11.369, "b": 2.806, "c": 5.579, "beta": 104.29}, "sites": [["Pt", "4i", 0.3436, 0, 0.172], ["Pt", "4i", 0.3435, 0, 0.6714], ["Cu", "2a", 0, 0, 0], ["Ga", "2c", 0, 0, 0.5]], "relaxed_in": "r²SCAN", "starting_structure": "a calculated one from the Alexandria database"}, "ground_state": {"method": "r²SCAN", "program": "dft", "energy_above_hull_meV_per_atom": 30, "magnetic_order": "none"}, "notes_on_the_results": {"notes": ["The plasma frequency is 7.37 eV along b, 5.90 at 16° from the normal to the ab plane and 5.54 at 16° from a, with a root mean square of 6.32. On their own k-mesh, these sums have 0.43 states per eV and atom at the Fermi level.", "The resistivity times λ is 6.52 × 10⁻¹⁶ Ω m² along b, 10.6 at 14° from the normal to the ab plane and 12.1 at 14° from a, with a harmonic mean of 9.09."]}, "run_times": {"this_property": ["r²SCAN single point with band energies (6 atoms, 525 k-points, bands at 262 k-points): 19 s on 4 vCPUs (Intel Xeon).", "r²SCAN single point with band energies, 2 runs (6 atoms, 525 k-points): 8 s (bands at 614 k-points) and 15 s (bands at 320 k-points) on 16 vCPUs (AMD EPYC).", "BoltzTraP2, band interpolation and Boltzmann transport, 2 runs (6 atoms, 7 bands): 9 s (262 irreducible k-points) and 11 s (614 irreducible k-points) on 4 vCPUs (AMD EPYC).", "Together these used 8.7 vCPU-minutes."]}}